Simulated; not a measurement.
{"formula": "CaZr2Zn6", "space_group": "P6/mmm", "property": "magnetic moments under pressure", "method": {"name": "r²SCAN, from cells of slightly less and more volume with the shape and atoms relaxed, at 0 K", "program": "dft", "known_error": "In our tests of r²SCAN on three strongly magnetic metals, the net moment's fall with pressure was within 12% of the measured one in two of them, but three times too small in YFe₂, and in 29 crystals whose d ln m/d ln V was 1 or more, another meta-GGA found no magnetic order in half, and typically differed by a factor of two in the rest."}, "caution": "The crystal's structure or ground state is in some doubt; see the notes after the results.", "values": {"log_moment_slope_with_log_volume": 0.42, "hydrostatic_bulk_modulus_GPa": 87.1}, "structure": {"cell": {"a": 7.576, "c": 3.241}, "sites": [["Ca", "1a", 0, 0, 0], ["Zr", "2c", "1/3", "2/3", 0], ["Zn", "6k", 0.339, 0, 0.5]], "relaxed_in": "r²SCAN", "starting_structure": "a calculated one from the Alexandria database"}, "ground_state": {"method": "r²SCAN", "program": "dft", "energy_above_hull_meV_per_atom": 58, "magnetic_order": "antiferromagnetic"}, "notes_on_the_results": {"notes": ["With 2% less and more volume (steps of 0.02 in ln V), and the shape and atoms relaxed, in the same magnetic order, the pressure changes by +1.82 and −1.67 GPa, which is a bulk modulus of 87.1 GPa. Each 1% of volume changes a by 0.26% and c by 0.47%.", "The integral of the spin density's size, which is 0.13 μB per atom, changes by −0.88% when squeezed and by +0.78% when stretched, so d ln m/d ln V is 0.42.", "The remaining notes are on the crystal's structure and ground state.", "Only some starts reach its moments, and DFT often gives such a metal moments that the real one lacks, so this one's may not be real."]}, "run_times": {"this_property": ["r²SCAN relaxation in a fixed cell, 7 runs (9 atoms, 735 k-points, spin-polarised): from 15 s (1 step) to 61 s (3 steps) on 16 vCPUs, summing to 3.7 min."]}}